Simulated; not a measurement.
{"formula": "Rb2Au2Pb", "space_group": "C2/c", "property": "band gap", "method": {"name": "HSE06, without phonons or spin–orbit coupling", "program": "dft", "known_error": "In our tests HSE06 closed several narrow gaps, of up to 0.3 eV, and an optical one of 0.75 eV. A zero can also be false where the real crystal has a lower symmetry."}, "structure": {"cell": {"a": 11.501, "b": 7.083, "c": 8.321, "beta": 100.62}, "sites": [["Rb", "8f", 0.1452, 0.1275, 0.1303], ["Au", "8f", 0.1426, 0.3495, 0.4964], ["Pb", "4e", 0, 0.5843, 0.25]], "relaxed_in": "r²SCAN", "starting_structure": "a calculated one from the Alexandria database"}, "values": {"band_gap_eV": 0.0, "band_gap_with_spin_orbit_eV": null}, "ground_state": {"method": "r²SCAN", "program": "dft", "energy_above_hull_meV_per_atom": 43, "band_gap_eV": 0.0, "band_gap_with_spin_orbit_eV": 0.0, "magnetic_order": "none"}, "notes_on_the_results": {"notes": ["HSE06 with spin–orbit coupling wasn't run, since so plain a metal would have no gap with it either."]}, "run_times": {"this_property": ["HSE06 single point with band energies (10 atoms, 48 k-points, bands at 8 k-points): 45 s on 16 vCPUs (Intel Xeon)."]}}